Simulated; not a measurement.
{"formula": "C4H12N10O8", "space_group": "P-1", "property": "electric field gradients and quadrupole couplings", "method": {"name": "r²SCAN+rVV10", "program": "dft", "known_error": "In our tests on 74 crystals, 83 quadrupole couplings of various elements lay typically 10% from the measured ones, and within 25% four times in five, though small ones can be far off."}, "notes": ["The gradients are for atoms at rest. Vzz is the tensor's principal value of largest size. A coupling is the size of eQVzz/h, for the isotope's tabulated quadrupole moment Q (Stone, IAEA, INDC(NDS)-0833, 2021). A site's number counts its element's sites in the structure's order.", "Our tests had no ²H, and no ¹⁴N in a molecule. Where water or a CH₃, NH₃ or NH₄ group turns, a measured coupling is an average, and can be far smaller."], "caution": "Some of these results are doubtful; see the notes after them.", "structure": {"cell": {"a": 6.272, "b": 6.735, "c": 8.194, "alpha": 69.21, "beta": 84.22, "gamma": 71.49}, "sites": [["C", "2i", 0.0608, 0.3886, 0.0041], ["C", "2i", 0.21, 0.0468, 0.0768], ["H", "2i", 0.0958, 0.3103, 0.402], ["H", "2i", 0.206, 0.3246, 0.5576], ["H", "2i", 0.2803, 0.9487, 0.6173], ["H", "2i", 0.2967, 0.6739, 0.6874], ["H", "2i", 0.3759, 0.7807, 0.818], ["H", "2i", 0.4681, 0.2444, 0.3592], ["O", "2i", 0.1601, 0.4673, 0.7023], ["O", "2i", 0.2249, 0.2355, 0.4816], ["O", "2i", 0.2698, 0.7595, 0.337], ["O", "2i", 0.3651, 0.6834, 0.0976], ["N", "2i", 0.0988, 0.2033, 0.1442], ["N", "2i", 0.1533, 0.3345, 0.8598], ["N", "2i", 0.2478, 0.1151, 0.9051], ["N", "2i", 0.2861, 0.8157, 0.1781], ["N", "2i", 0.3708, 0.7883, 0.6917]], "relaxed_in": "r²SCAN+rVV10", "starting_structure": "a measured one from the Crystallography Open Database"}, "values": {"sites": {"C1": {"Vzz_1e21_V_per_m2": 1.71, "asymmetry": 0.35}, "C2": {"Vzz_1e21_V_per_m2": 1.48, "asymmetry": 0.33}, "H1": {"Vzz_1e21_V_per_m2": 3.71, "asymmetry": 0.08, "isotope": "2H", "quadrupole_coupling_size_MHz": 0.256, "highest_NQR_line_MHz": 0.198}, "H2": {"Vzz_1e21_V_per_m2": 3.29, "asymmetry": 0.12, "isotope": "2H", "quadrupole_coupling_size_MHz": 0.228, "highest_NQR_line_MHz": 0.178}, "H3": {"Vzz_1e21_V_per_m2": 2.59, "asymmetry": 0.02, "isotope": "2H", "quadrupole_coupling_size_MHz": 0.179, "highest_NQR_line_MHz": 0.135}, "H4": {"Vzz_1e21_V_per_m2": 2.8, "asymmetry": 0.04, "isotope": "2H", "quadrupole_coupling_size_MHz": 0.193, "highest_NQR_line_MHz": 0.147}, "H5": {"Vzz_1e21_V_per_m2": 3.22, "asymmetry": 0.02, "isotope": "2H", "quadrupole_coupling_size_MHz": 0.223, "highest_NQR_line_MHz": 0.168}, "H6": {"Vzz_1e21_V_per_m2": 2.43, "asymmetry": 0.03, "isotope": "2H", "quadrupole_coupling_size_MHz": 0.168, "highest_NQR_line_MHz": 0.127}, "O1": {"Vzz_1e21_V_per_m2": 25.3, "asymmetry": 0.29, "isotope": "17O", "quadrupole_coupling_size_MHz": 15.6, "highest_NQR_line_MHz": 4.62}, "O2": {"Vzz_1e21_V_per_m2": -12.1, "asymmetry": 0.89, "isotope": "17O", "quadrupole_coupling_size_MHz": 7.52, "highest_NQR_line_MHz": 2.02}, "O3": {"Vzz_1e21_V_per_m2": -22.5, "asymmetry": 0.65, "isotope": "17O", "quadrupole_coupling_size_MHz": 13.9, "highest_NQR_line_MHz": 3.9}, "O4": {"Vzz_1e21_V_per_m2": -21.1, "asymmetry": 0.88, "isotope": "17O", "quadrupole_coupling_size_MHz": 13.0, "highest_NQR_line_MHz": 3.51}, "N1": {"Vzz_1e21_V_per_m2": -8.01, "asymmetry": 0.15, "Vzz_axis": "at 50° to its shortest bond (to C)", "isotope": "14N", "quadrupole_coupling_size_MHz": 3.96, "highest_NQR_line_MHz": 3.11}, "N2": {"Vzz_1e21_V_per_m2": -5.45, "asymmetry": 0.56, "Vzz_axis": "at 90° to its shortest bond (to O)", "isotope": "14N", "quadrupole_coupling_size_MHz": 2.69, "highest_NQR_line_MHz": 2.4}, "N3": {"Vzz_1e21_V_per_m2": -7.87, "asymmetry": 0.91, "Vzz_axis": "at 67° to its shortest bond (to N)", "isotope": "14N", "quadrupole_coupling_size_MHz": 3.89, "highest_NQR_line_MHz": 3.81}, "N4": {"Vzz_1e21_V_per_m2": -1.64, "asymmetry": 0.74, "Vzz_axis": "at 59° to its shortest bond (to O)", "isotope": "14N", "quadrupole_coupling_size_MHz": 0.81, "highest_NQR_line_MHz": 0.757}, "N5": {"Vzz_1e21_V_per_m2": 1.11, "asymmetry": 0.56, "Vzz_axis": "towards a neighbouring H", "isotope": "14N", "quadrupole_coupling_size_MHz": 0.548, "highest_NQR_line_MHz": 0.489}}}, "ground_state": {"method": "r²SCAN+rVV10", "program": "dft", "energy_above_hull_meV_per_atom": 390, "magnetic_order": "none"}, "notes_on_the_results": {"notes": ["By Löwdin's projections, N1's p orbital along the axis of Vzz holds 1.57 electrons, and the two across it 1.16 each on average; N2's p orbital along the axis of Vzz holds 1.36 electrons, and the two across it 1.06 each on average; N3's p orbital along the axis of Vzz holds 1.52 electrons, and the two across it 1.13 each on average. These counts move charge from anions to cations, so they compare only between sites with like neighbours, and to about 0.03 electron. In our tests such counts followed large changes of a gradient, but not always those of about 10%.", "Where the asymmetry is near 1, Vzz's sign and axis say little.", "The remaining notes are on the crystal's structure and ground state.", "In our tests on crystals of molecules, so narrow a gap in r²SCAN+rVV10 was typically 25 to 40% narrower than HSE06's, which may itself be too narrow."]}, "run_times": {"this_property": ["r²SCAN+rVV10 single point with electric field gradients (34 atoms, 120 k-points): 17 s on 16 vCPUs (AMD EPYC).", "r²SCAN+rVV10 single point (34 atoms, 120 k-points): 23 s on 16 vCPUs (AMD EPYC).", "Together these used 11 vCPU-minutes."]}}